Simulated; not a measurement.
{"formula": "CsOsNbO6", "space_group": "Imma", "property": "magnetic ground state among collinear orders", "method": {"name": "r²SCAN", "program": "dft", "known_error": "On oxides and halides that come out as metals without a U in our tests, it told rightly whether a magnet has a net moment or is an antiferromagnet in 25 of 44, and gave moments to 32 of 38 that have no magnetic order. Its competing phases and elements may have used any of our builds. Put on one zero, their energies agreed within 0.13 meV per atom in nine of ten, but about one magnetic run in fifty ended in another state."}, "notes": ["The moments are spins alone, and a site's is that within a sphere whose radius is about 0.4 of its atom's shortest bond. That holds only a third to three quarters of a 4d or 5d ion's spin.", "A label such as O1 counts that element's sites, in the structure's order.", "The values with spin–orbit coupling rest on a further run, with no atom moved and the spins started along c. All the others leave it out.", "The polarisation is averaged over about 0.1 eV.", "Without a U, r²SCAN can turn an insulating oxide or halide with moments into a metal.", "The magnetic orders were compared without spin–orbit coupling, which is strong on Os, and can change which is lowest.", "r²SCAN can give a metal moments that are too large, or that the real one lacks, and can choose the wrong order."], "caution": "Some of these results are doubtful; see the notes after them.", "structure": {"cell": {"a": 7.227, "b": 7.393, "c": 10.363}, "sites": [["Cs", "4e", 0, 0.25, 0.625], ["Os", "4c", 0.25, 0.25, 0.25], ["Nb", "4a", 0, 0, 0], ["O", "4e", 0, 0.25, 0.3119], ["O", "4e", 0, 0.25, 0.9362], ["O", "16j", 0.1921, 0.0693, 0.127]], "relaxed_in": "r²SCAN", "starting_structure": "a calculated one from the Alexandria database"}, "values": {"magnetic_order": "ferromagnetic", "kind_of_order_is_decided_in_this_method": false, "net_moment_μB_per_formula_unit": 2.0, "magnetisation_T": 0.17, "site_moments_μB": {"Os": 0.84, "O1": 0.11, "O3": 0.11}, "spin_polarisation_at_fermi_level_percent": 100, "whole_band_gap_of_the_insulating_spin_eV": 1.98, "with_spin_orbit": {"sizes_of_spin_moments_μB": {"Os": 0.78}, "net_spin_moment_μB_per_formula_unit": 1.87}, "without_it_on_the_same_k_points": {"sizes_of_spin_moments_μB": {"Os": 0.84}, "net_spin_moment_μB_per_formula_unit": 2.0}, "list_of_orders": [{"order": "parallel spins", "energy_meV_per_magnetic_atom": 0}, {"order": "spins opposed in none of the Os–Os pairs at 3.61 Å and half at 6.36 Å", "energy_meV_per_magnetic_atom": 3.0}, {"order": "spins opposed in none of the Os–Os pairs at 3.61 Å and all at 6.36 Å", "energy_meV_per_magnetic_atom": 4.9}, {"order": "spins opposed in all of the Os–Os pairs at 3.61 Å and none at 6.36 Å", "energy_meV_per_magnetic_atom": 19.5}]}, "ground_state": {"method": "r²SCAN", "program": "dft", "energy_above_hull_meV_per_atom": 15}, "notes_on_the_results": {"notes": ["By their coarse meshes of k-points, the list's energies can be several meV off.", "The magnetic order is undecided, since the lowest states are too close to rank with confidence. One of them has opposed spins and no net moment, and the values are for another. The pairs that O bridges at over 140° are Os–O–Os at 3.61 Å (141°).", "This is the lowest state found from 13 collinear starts. The list's distances and energies, per Os, are from rougher runs with fewer k-points, on the structure relaxed from parallel spins. The list leaves out further states, from +23 up.", "It is a half-metal, with its gap in the minority spin."]}}